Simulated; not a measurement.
{"formula": "Li3USn2S6", "space_group": "C2/m", "property": "refractive index and optical absorption", "method": {"name": "r²SCAN by independent particles, moved to HSE06's gap, without excitons, local fields, phonons or spin–orbit coupling", "program": "dft", "known_error": "We have no test on magnets, and in our tests on 54 other crystals with direct gaps over 1.2 eV, it missed the refractive index measured below the gap by 3% on average."}, "notes": ["In a magnet one shift for all transitions is crude, and those within an ion's own shell, which colour many such crystals, are missing. With uranium, spin–orbit coupling could lower the edge by anything from almost nothing to about 1.2 eV, and no value from this spectrum is corrected for that. If p, d or f levels of uranium form a band edge, spin–orbit coupling mixes them, which can brighten a weak or forbidden transition, though not one that parity forbids. r²SCAN misplaces the f levels of uranium, so the transitions from or to them are unreliable.", "Spin–orbit coupling, which is left out, splits a partly filled f shell, and may change the gap and this spectrum markedly.", "The onsets share the error of HSE06's gap. We have no test on such magnets, and in our tests on four magnetic dioxides of actinides HSE06 missed the measured gap by 0.3 eV on average.", "The remaining notes are on the crystal's structure and ground state.", "A partly filled 5f shell has several states in r²SCAN, and a calculation can end in one that is up to 0.1 eV per atom above the lowest, with another gap and another ranking of the magnetic orders.", "The ground state's moments on uranium are the spins alone, without the orbital moments that spin–orbit coupling brings. The real moments on uranium, and their order, may be quite different, or they may vanish.", "r²SCAN puts the filled 5f levels of uranium too high and the empty ones too low, so the real gap may be much wider than r²SCAN's.", "With spin–orbit coupling a gap in r²SCAN is usually too narrow, so it needn't be nearer the real one than the gap without.", "r²SCAN can choose the wrong magnetic order, or give one to a crystal that really has none."], "values": {"refractive_index_at_long_wavelengths": 2.8, "electronic_permittivity": 7.85, "refractive_index_at_589_nm": 3.18, "refractive_index_at_589_nm_by_polarisation": {"nearly perpendicular to the ab plane": 2.78, "along b": 3.31, "at 3° from a": 3.4}, "birefringence_at_long_wavelengths": 0.339, "birefringence_at_589_nm": 0.625, "abbe_number": null, "onset_of_direct_absorption_at_1_per_μm_eV": 1.68, "onset_above_band_gap_eV": 0.22, "onset_of_direct_absorption_at_10_per_μm_eV": 2.25, "direct_absorption_at_589_nm_per_μm": 6.8, "efficiency_of_an_ideal_solar_cell_0.5_μm_thick_by_direct_absorption_percent": 24.8}, "structure": {"cell": {"a": 6.962, "b": 12.268, "c": 6.469, "beta": 110.17}, "sites": [["Li", "2a", 0, 0, 0], ["Li", "4g", 0, 0.3548, 0], ["U", "2d", 0, 0.5, 0.5], ["Sn", "4h", 0, 0.1702, 0.5], ["S", "4i", 0.2649, 0, 0.7418], ["S", "8j", 0.2325, 0.3473, 0.7518]], "relaxed_in": "r²SCAN", "starting_structure": "a calculated one from the Alexandria database"}, "ground_state": {"method": "r²SCAN", "program": "dft", "energy_above_hull_meV_per_atom": 49, "magnetic_order": "antiferromagnetic"}, "notes_on_the_results": {"notes": ["Every transition is moved up by 0.57 eV, which makes the least direct gap 1.56 eV, as in HSE06. The band gap in HSE06 is 1.46 eV, and without phonons nothing is absorbed between the two.", "The transition across r²SCAN's least direct gap is forbidden or nearly so: its Kane energy 2|p|²/m is under 0.01 eV. The first transition at that point whose mean Kane energy is 1 eV or more lies 2.11 eV higher.", "The polarisations' onsets lie close together: their spread, from where one reaches 1 per μm to where all do, is 0.04 eV.", "Up to 9 eV, the mean ε₂, smoothed by 0.1 eV, has peaks of 2.8 at 2.4 eV, 12 at 4.1 eV, 11 at 5.7 eV and 5.3 at 8.2 eV.", "Light of 589 nm lies above the direct gap, so the index there is the real part of a complex one, which we haven't tested and which can change fast with the wavelength. The mean index doesn't rise from 656 nm to 486, where it is 3.17 and 2.99, so it has no Abbe number.", "Sunlight (AM1.5G) offers 30.3 mA/cm² above the band gap of 1.46 eV, of which a film 500 nm thick on a mirror, with no reflection at its front, absorbs 23.2 by direct transitions. With only the radiative loss of a perfect absorber with that gap, a film's efficiency would be 24.8%."]}, "run_times": {"this_property": ["HSE06 single point with band energies (24 atoms, 18 k-points, bands at 6 k-points, spin-polarised): 12 min on 16 vCPUs (Intel Xeon).", "HSE06 single point with band energies (24 atoms, 18 k-points, bands at 6 k-points, spin-polarised): 19 min on 32 vCPUs (Intel Xeon).", "PBEsol+U single point, 2 runs (24 atoms, 9 k-points, spin-polarised): 14 to 38 s each on 4 vCPUs (Intel Xeon).", "PBEsol+U single point (24 atoms, 9 k-points, spin-polarised): 53 s on 16 vCPUs (Intel Xeon).", "PBEsol+U search for the lowest filling of the orbitals (24 atoms, 9 k-points, spin-polarised, light settings): 6.0 min on 4 vCPUs (Intel Xeon).", "r²SCAN single point with independent-particle optics, 2 runs (24 atoms, 96 k-points, spin-polarised): 57 s (1 k-point for the optics, 59 empty bands) and 19 min (122 empty bands, k·p interpolation between the k-points) on 16 vCPUs (Intel Xeon).", "Together these used 19 vCPU-hours."]}}